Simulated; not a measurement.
{"title": "A matched pair for the selective deposition of Mo: Mo(CO)₆, with butanal as the inhibitor, on W(110) and on Si₃N₄", "precursor": "Mo(CO)₆ [hexacarbonylmolybdenum]", "inhibitor": "butanal", "co-reactant": "H₂ [hydrogen]", "series": ["Selective deposition: each precursor, after butanal, on two surfaces. The first is bare W(110), and the second is amorphous Si₃N₄ with 4.3 NH₂ and 4.3 NH per nm²", "Selective deposition: Mo(CO)₆ [hexacarbonylmolybdenum], after each inhibitor, on two surfaces. The first is bare W(110), and the second is amorphous Si₃N₄ with 4.3 NH₂ and 4.3 NH per nm²"], "method": "Plane-wave PAW DFT, on periodic slabs. Learned potentials quenched any glass and proposed the poses and paths, and r²SCAN+rVV10 refined the lowest, so it gives the structures, bond lengths and charges. The other functionals' energies are single points on those structures, with hybrids only where the slab has a gap. A lower pose or path may exist, and only a few sorts of first reaction were searched. On a layer those were up to three sorts at what is left of the surface, and one attack on the inhibitor.", "known_errors": "Such calculations failed our test of whether they predict a measured selectivity. A kinetic rule, which we fixed beforehand, turned their energies into a call of growth on one surface, on the other, or with no selectivity. It was right for 22 of 50 published cases (44%), where always saying “no selectivity” is right for 25. Of the 25 selective cases it got 6 and had 3 backwards, and it called 9 of the other 25 selective. Where all the functionals agreed it was right for 19 of 38. On 24 further cases it got 11, as does that same guess. This tests the slabs, the energies and that rule together, and says nothing of any one energy's accuracy. The simpler comparisons of rates that are given here weren't tested themselves, and neither they nor the methods' agreement should be read as a forecast of whether or where a film grows. Each surface is one small, ideal patch, which is taken to stay as it is. A rate is that of the most reactive site that was found, however scarce, so a face with few such sites can seem as reactive as one with many. Steps, grain boundaries, dirt, later reactions, the precursor's decomposition in the gas and the growth of nuclei are left out, so a ratio of first steps' rates isn't a film's selectivity. This method's transition states missed our check against measurements: r²SCAN+rVV10 put 18 of 19, mostly of small molecules on silicon and metals, lower against the gas than experiments do, and was off by 0.38 eV on average (76% of their mean size, or 3.7 decades in a rate at 250 °C), and rev-vdW-DF2 by 0.30 eV (59%). A second check judged r²SCAN+rVV10's mean errors by pass marks that we fixed beforehand. Its measurements are mostly of small molecules, and its desorptions mostly of weakly bound ones, near 200 K. The 55 free-energy barriers to desorption from metals were 22% off, mostly too high, which passes, but is no better than guessing one value for all (rev-vdW-DF2 was 30% off, mostly too low, and misses). Without Au and Ag r²SCAN+rVV10's error is 32%, which would miss. The 31 on bare oxides and graphite were 18% off, which passes (rev-vdW-DF2 was 29% off, and misses). The 20 prefactors of desorption were 1.5 decades off, mostly too high, which only just passes, but is no better than guessing one value for all. The 16 free-energy barriers to a first reaction on metals were 26% off, mostly too low, which misses (rev-vdW-DF2 was 26% off, mostly too low, and misses). The 14 free-energy barriers to a layer's decomposition on metals were 51% off, mostly too high, which misses, and is no better than guessing one value for all (rev-vdW-DF2 was 50% off, and misses). The worst was four times too high, in a perfect layer that left its fragments no free site, and 3 more layers gave no value. The 10 chances that a precursor reacts at a collision were 4.2 decades off, too high in 8, which misses, and is no better than guessing one value for all (rev-vdW-DF2 was 4.0 decades off, too high in 8, and misses). About half of those references are our estimates from the dose that saturates a face, whereas the calculation is for its best site. The 12 chances that H₂ or CH₄ reacts at a collision with a metal were 1.6 decades off, too high in 12, which passes (rev-vdW-DF2 was 1.0 decades off, too high in 10, and passes). The 43 full layers' densities were 27% off, which misses. On metals the outcome was right for 42 of 43 molecules that react on heating, and 18 of 27 that leave whole, which misses. Another 5 of its slowest cases hadn't ended. No rate was checked for a precursor of Mo, Ru or Hf, on a native oxide, or for any precursor on a layer. The Si₃N₄ slab isn't in its lowest form. The values here count from the slab as it was prepared, unless they say otherwise.", "definitions": "Energies are electronic ones, in eV, with no zero-point term. A binding energy, a top and a reaction energy count from the surface and the molecule apart, and are negative where they lie lower. A reaction's top is its highest saddle, or what stands in for one, and its products may lie higher still. Its barrier is that top above the whole molecule's bound state, as it's given. No barrier was searched between that state and the gas or a path's start, so the desorption barrier is taken as the binding's size. A reaction's values are those of the site where its path was followed, and its product may lie lower at another. A table of the fastest reaction's rates takes each method's own fastest at each temperature. But on a layer each reaction's way in from the gas was followed too, and gives the top where it's the harder step. A layer's loss counts from the intact layer, with any co-reactant apart. It's that of one of the better-held molecules, so a weaker one may go sooner, and the last ones later. A method that has no value for it is given r²SCAN+rVV10's in the fates. Those and the uptakes are a freshly dosed layer's, before any co-reactant. A star marks what is bound to the surface, and ·H a molecule or ligand that has taken up a hydrogen.", "rates": {"about": "Rates are by transition-state theory, from each named method's energies on r²SCAN+rVV10's structures, with a value for each temperature. The spread is the range of the methods' logarithms. rev-vdW-DF2 and optB88-vdW are close kin, so their agreement shows little. Gases are ideal, with their translation, rigid rotation, symmetry number and spin. Calculated vibrations are r²SCAN+rVV10's harmonic ones, of the whole molecule and of the surface's light atoms that it engages. A small imaginary one counts as real, and any under 50 cm⁻¹ is raised to that. Estimated vibrations come from a rule of ours, which turns a gas's rigid motions into soft vibrations and is fitted to calculated ones, so their prefactors are only typical ones. On 919 calculated states, most of them outside that fit, it misses the free energy's thermal part by 12% on average (about 13-fold in a rate at 280 °C), and by far more with bulky ligands, so it's shifted to match a like calculated state where there is one. For a bulky precursor that is bonded or reacting on an insulator's layer, that shift instead comes from fits of ours to how tightly its structure is held, made on about 4,000 calculated states. With each face left out in turn, they miss those states' thermal part by 5% on average (about threefold in a rate at 250 °C). They're less sure in the most crowded states, and at a top that is no saddle. On a conductor's layer the same fits are used, and are less sure, since they were made on insulators. They're corrected there by half of their mean miss on the clean face, for that precursor or else for others. Every site is taken to cover 0.2 nm², to match the calculated one, to ignore its neighbours and to trap each molecule that strikes it while it's empty. Desorption follows from that by detailed balance. “At once” marks a constant over kT/h, about 10¹³ s⁻¹, where this theory fails and no spread is given. A reaction's rate is how fast an unreacted site is converted for good, if that were its only reaction. A product can fall back until its by-product leaves, or until a further step uses it up, which is assumed to take a second. Only the time that a site spends unreacted is counted, so a rate can exceed that step's. A reaction with no barrier, whose product lies below the bound molecule, is taken straight from the gas, with no wait as that molecule, so its rate is an upper limit. A layer's group that leaves as a molecule counts as lost only once it's in the gas. An H atom that splits off an arriving molecule on a metal is assumed not to return. The rate includes the wait for a molecule, so it can't exceed the collisions, and methods that all reach that limit may still differ on the barrier. Tunnelling, other conformers and a weakly bound molecule's free gliding are left out, so the spread isn't the whole error. These are single steps on an ideal face, and not rates of growth.", "celsius": [150, 250, 350], "pressures_Pa": {"precursor": 10, "inhibitor": 100, "co-reactant": 100}}, "surfaces": {"W(110)": {"is": "bare W(110)", "work_function_eV": {"r²SCAN+rVV10": 4.99}}, "Si₃N₄": {"is": "amorphous Si₃N₄ with 4.3 NH₂ and 4.3 NH per nm²", "note": "This is one patch of 1.2 nm² of one glass, whose sites differ from each other and from other patches'. Its top has tetrahedra that share an edge, which may be unusually reactive.", "slab's_band_edges_from_the_vacuum_eV": {"r²SCAN+rVV10": {"highest_filled": -4.53, "lowest_empty": -0.76}, "HSE06-D3(BJ)": {"highest_filled": -5.15, "lowest_empty": -0.75}}}}, "precursor_on_the_clean_surfaces": {"W(110)": {"doubts": ["Some of these results are doubtful; see the notes after them."], "whole_molecule": {"held_by": "8 bonds between its C and the face's W, 4 bonds between its Mo and the face's W and 4 bonds between its O and the face's W", "shortest_distances_Å": {"its C to the face's W": 2.01, "its Mo to the face's W": 2.74, "its O to the face's W": 2.05}, "its_most_stretched_bond": "Mo–C, by 27%", "bader_charge_of_the_bound_molecule_e": -3.26, "binding_energy_eV": {"r²SCAN+rVV10": -5.52, "rev-vdW-DF2": -4.76, "optB88-vdW": -4.43, "spread": "1.09 eV (20%)"}, "vibrations": "calculated", "desorption": {"log10_prefactor_per_second_at_250_C": 19.9, "log10_rate_constant_per_second": {"r²SCAN+rVV10": [-46.4, -33.7, -25.1], "rev-vdW-DF2": [-37.3, -26.3, -18.9], "optB88-vdW": [-33.3, -23.1, -16.2], "spread": [13.1, 10.6, 8.9]}}}, "fastest_reaction_by_r²SCAN+rVV10_at_250_C": {"equation": "Mo(CO)₆ → Mo(CO)₅* + CO*", "doubts": ["Some of these results are doubtful; see the notes after them."], "sort": "scission of its Mo–CO bond", "lengths_at_its_top_Å": {"Mo–C, parting": 2.58}, "bader_charge_of_the_gas's_atoms_at_its_end_e": -3.26, "reaction_energy_eV": {"r²SCAN+rVV10": -6.22, "rev-vdW-DF2": -5.41, "optB88-vdW": -5.06, "spread": "1.16 eV (19%)"}, "vibrations": "calculated and estimated", "notes_on_the_results": {"doubts": ["A constrained structure stands in for its transition state, so its rate is rough.", "Its reaction energy is that of a lower form of the product, to which no way was calculated."]}}, "notes_on_the_results": {"doubts": ["The bound molecule has a bond far longer than in the gas (Mo–C, by 27%), so it's only loosely called whole."]}}, "Si₃N₄": {"whole_molecule": {"held_by": "1 hydrogen bond between its O and the face's H", "shortest_distances_Å": {"its O to the face's H": 2.25}, "bader_charge_of_the_bound_molecule_e": -0.04, "binding_energy_eV": {"r²SCAN+rVV10": -0.55, "rev-vdW-DF2": -0.41, "optB88-vdW": -0.62, "HSE06-D3(BJ)": -0.67, "ωB97M-V": -0.6, "spread": "0.26 eV (47%)"}, "vibrations": "calculated", "desorption": {"log10_prefactor_per_second_at_250_C": 16.8, "log10_rate_constant_per_second": {"r²SCAN+rVV10": [11.6, 12.6, "at once"], "rev-vdW-DF2": ["at once", "at once", "at once"], "optB88-vdW": [10.7, 11.9, 12.7], "HSE06-D3(BJ)": [10.1, 11.4, 12.3], "ωB97M-V": [10.9, 12.1, 12.8]}}}, "fastest_reaction_by_r²SCAN+rVV10_at_250_C": {"equation": "Mo(CO)₆ → Mo(CO)₅* + CO", "sort": "loss of its CO to the gas", "lengths_at_its_top_Å": {"Mo–C, parting": 2.66, "Mo–N, forming": 2.89}, "reaction_energy_with_the_by_product_in_the_gas_eV": {"r²SCAN+rVV10": -0.04, "rev-vdW-DF2": 0.04, "optB88-vdW": -0.15, "HSE06-D3(BJ)": -0.2, "ωB97M-V": -0.19, "spread": "0.24 eV"}, "desorption_barrier_of_the_by_product_eV": {"r²SCAN+rVV10": 0.32, "rev-vdW-DF2": 0.29, "optB88-vdW": 0.37, "HSE06-D3(BJ)": 0.35, "ωB97M-V": 0.32, "spread": "0.08 eV (25%)"}, "vibrations": "calculated", "log10_prefactor_per_second_at_250_C": 12.6}, "other_reactions": [{"equation": "Mo(CO)₆ → MoC₆O₆(NH₂)*, with what it took from the face in brackets", "doubts": ["Some of these results are doubtful; see the notes after them."], "r²SCAN+rVV10": {"reaction_energy_eV": -0.6}, "notes_on_the_results": {"doubts": ["Its reaction energy is that of a lower form of the product, to which no way was calculated."]}}]}}, "inhibitor_on_the_clean_surfaces": {"W(110)": {"whole_molecule": {"held_by": "2 bonds between its O and the face's W and 4 bonds between its C and the face's W", "shortest_distances_Å": {"its O to the face's W": 2.07, "its C to the face's W": 2.24}, "its_most_stretched_bond": "C–O, by 20%", "bader_charge_of_the_bound_molecule_e": -1.05, "binding_energy_eV": {"r²SCAN+rVV10": -2.76, "rev-vdW-DF2": -2.35, "optB88-vdW": -2.26, "spread": "0.50 eV (18%)"}, "vibrations": "calculated", "desorption": {"log10_prefactor_per_second_at_250_C": 18.8, "log10_rate_constant_per_second": {"r²SCAN+rVV10": [-13.9, -7.7, -3.4], "rev-vdW-DF2": [-9.1, -3.8, -0.2], "optB88-vdW": [-8.0, -2.9, 0.6], "spread": [5.9, 4.8, 4.0]}}}, "fastest_reaction_by_r²SCAN+rVV10_at_250_C": {"equation": "butanal → C₄H₇O* + H*, by C–H scission", "doubts": ["Some of these results are doubtful; see the notes after them."], "sort": "scission of one of its C–H bonds", "lengths_at_its_top_Å": {"C–H, parting": 1.56}, "bader_charge_of_the_gas's_atoms_at_its_end_e": -1.64, "vibrations": "calculated", "log10_prefactor_per_second_at_250_C": 13.2, "notes_on_the_results": {"doubts": ["By r²SCAN+rVV10 at 250 °C its H could return within a second, so its rate holds only if that H is carried off.", "Its reaction energy is that of a lower form of the product, to which no way was calculated."]}}}, "Si₃N₄": {"whole_molecule": {"held_by": "1 hydrogen bond between its O and the face's H", "shortest_distances_Å": {"its O to the face's H": 2.05}, "bader_charge_of_the_bound_molecule_e": -0.04, "binding_energy_eV": {"r²SCAN+rVV10": -0.71, "rev-vdW-DF2": -0.63, "optB88-vdW": -0.8, "HSE06-D3(BJ)": -0.74, "ωB97M-V": -0.75, "spread": "0.17 eV (24%)"}, "vibrations": "calculated", "desorption": {"log10_prefactor_per_second_at_250_C": 17.0, "log10_rate_constant_per_second": {"r²SCAN+rVV10": [9.8, 11.2, 12.1], "rev-vdW-DF2": [10.9, 12.0, 12.8], "optB88-vdW": [8.8, 10.4, 11.4], "HSE06-D3(BJ)": [9.5, 11.0, 11.9], "ωB97M-V": [9.4, 10.9, 11.8], "spread": [2.1, 1.6, 1.4]}}}, "fastest_reaction_by_r²SCAN+rVV10_at_250_C": {"equation": "butanal → C₄H₈O*, with new covalent bonds", "sort": "a reaction in which the face's Si–N bond parts", "lengths_at_its_top_Å": {"Si–N, parting": 1.89, "O–Si, forming": 2.53, "C–N, forming": 1.55}, "bader_charge_of_the_gas's_atoms_at_its_end_e": -0.49, "vibrations": "calculated", "log10_prefactor_per_second_at_250_C": 11.2}, "other_reactions": [{"equation": "N–H* + butanal → N–(butanal·H)* (one of its paths)", "doubts": ["Some of these results are doubtful; see the notes after them."], "notes_on_the_results": {"doubts": ["At 250 °C its product mostly falls back.", "A neighbouring proton served, and at the path's end its group hasn't got the reacting group's own in return.", "Its reaction energy is that of a lower form of the product, to which no way was calculated."]}}, {"equation": "N–H* + butanal → N–(butanal·H)* (one of its paths)", "doubts": ["Some of these results are doubtful; see the notes after them."], "notes_on_the_results": {"doubts": ["Its reaction energy is that of a lower form of the product, to which no way was calculated."]}}, {"equation": "NH₂* + butanal → N=C₄H₈* + H₂O"}]}}, "inhibitor_layers": {"W(110)": {"form": "a layer of C₄H₇O from butanal, held by O–W and C–W bonds (butanal → C₄H₇O* + ½ H₂)", "height_Å": 5.2, "bonds_to_the_face": {"C–W": {"mean_Å": 2.38}, "O–W": {"for_each_molecule": 1.5, "mean_Å": 2.09}}, "share_of_the_face_hidden_from_above": 0.92, "widest_opening_from_above_Å": 1.2, "widest_opening_with_one_missing_Å": 2.7, "energy_of_adding_the_first_eV": {"r²SCAN+rVV10": -2.32, "rev-vdW-DF2": -2.05, "optB88-vdW": -1.98, "spread": "0.34 eV (15%)"}, "loss_by_H₂": {"equation": "C₄H₇O* + H₂ → butanal + H*", "doubts": ["Some of these results are doubtful; see the notes after them."], "reaction_energy_with_the_by_product_in_the_gas_eV": {"r²SCAN+rVV10": 1.38, "rev-vdW-DF2": 1.34, "optB88-vdW": 1.43, "spread": "0.09 eV (7%)"}, "the_same_with_the_product_settled_to_a_lower_form_which_the_rates_do_not_use_eV": {"r²SCAN+rVV10": 1.15, "rev-vdW-DF2": 1.12, "optB88-vdW": 1.2, "spread": "0.08 eV (7%)"}, "vibrations": "calculated", "notes_on_the_results": {"doubts": ["Its saddle is very loose, or another motion's.", "The layer is crowded, in that its weakest molecule gains 0.4 eV less than a lone one in r²SCAN+rVV10. Any one molecule's loss can relieve that, so a fast loss may only thin the layer."]}}}, "Si₃N₄": {"doubts": ["Some of these results are doubtful; see the notes after them."], "height_Å": 5.4, "bonds_to_the_face": {"C–N": {"mean_Å": 1.43}, "O–Si": {"mean_Å": 1.67}}, "face's_protons_left_in_the_cell": {"N–H": 15}, "energy_of_adding_the_first_eV": {"r²SCAN+rVV10": -1.64, "rev-vdW-DF2": -1.47, "optB88-vdW": -1.55, "HSE06-D3(BJ)": -1.67, "ωB97M-V": -1.63, "spread": "0.20 eV (12%)"}, "notes_on_the_results": {"doubts": ["By r²SCAN+rVV10 this form wouldn't be taken up in 100 s at 100 Pa and then stay for a second, between 100 and 300 °C, so the layer may not form.", "The layer that we call full hides 18% of the face, not counting the face's own groups, and has an opening 9.6 Å wide. One more molecule can be added, and only our criterion on its energy stops the layer there."]}}}, "precursor_on_a_full_layer": {"W(110)": {"cell": "1.48 nm², with 156 atoms in the slab and its layer, 2×2 k-points and a cutoff of 540 eV", "whole_molecule": {"held_by": "no bond or hydrogen bond, going by distances", "shortest_distances_Å": {"its O to an inhibitor's H": 2.49}, "height_of_its_Mo_above_the_undisturbed_layer's_highest_heavy_atom_Å": 2.1, "bader_charge_of_the_bound_molecule_e": -0.03, "binding_energy_eV": {"r²SCAN+rVV10": -0.4, "rev-vdW-DF2": -0.27, "optB88-vdW": -0.52, "spread": "0.25 eV (62%)"}, "vibrations": "estimated", "desorption": {"log10_rate_constant_per_second": {"r²SCAN+rVV10": ["at once", "at once", "at once"], "rev-vdW-DF2": ["at once", "at once", "at once"], "optB88-vdW": [11.5, 12.5, 13.1]}}}}, "Si₃N₄": {"note": "These take the layer as given, though r²SCAN+rVV10 doesn't show it to stay at 150 or 250 or 350 °C.", "whole_molecule": {"held_by": "no bond or hydrogen bond, going by distances", "shortest_distances_Å": {"its O to the face's H": 2.31}, "height_of_its_Mo_above_the_undisturbed_layer's_highest_heavy_atom_Å": -1.5, "bader_charge_of_the_bound_molecule_e": -0.03, "binding_energy_eV": {"r²SCAN+rVV10": -0.59, "rev-vdW-DF2": -0.46, "optB88-vdW": -0.75, "HSE06-D3(BJ)": -0.69, "ωB97M-V": -0.66, "spread": "0.29 eV (49%)"}, "vibrations": "estimated", "desorption": {"log10_prefactor_per_second_at_250_C": 16.4, "log10_rate_constant_per_second": {"r²SCAN+rVV10": [10.7, 11.8, 12.5], "rev-vdW-DF2": [12.3, "at once", "at once"], "optB88-vdW": [8.8, 10.3, 11.2], "HSE06-D3(BJ)": [9.5, 10.8, 11.7], "ωB97M-V": [9.9, 11.1, 12.0], "spread": [3.5, null, null]}}}, "fastest_reaction_by_r²SCAN+rVV10_at_250_C": {"equation": "Mo(CO)₆ → Mo(CO)₅* + CO", "sort": "loss of its CO to the gas", "lengths_at_its_top_Å": {"Mo–C, parting": 2.74, "Mo–N, forming": 2.85}, "reaction_energy_with_the_by_product_in_the_gas_eV": {"r²SCAN+rVV10": 0.17, "rev-vdW-DF2": 0.22, "optB88-vdW": -0.07, "HSE06-D3(BJ)": 0.0, "ωB97M-V": 0.01, "spread": "0.29 eV (171%)"}, "desorption_barrier_of_the_by_product_eV": {"r²SCAN+rVV10": 0.15, "rev-vdW-DF2": 0.13, "optB88-vdW": 0.2, "HSE06-D3(BJ)": 0.16, "ωB97M-V": 0.15, "spread": "0.07 eV (47%)"}, "vibrations": "calculated and estimated", "log10_prefactor_per_second_at_250_C": 12.2}}}, "precursor_on_a_layer_with_one_molecule_missing": {"W(110)": {"cell": "1.48 nm², with 144 atoms in the slab and its layer, 2×2 k-points and a cutoff of 540 eV", "not_searched": ["No further reaction was searched, since in the learned potential the precursor reacts freely with the face itself."], "whole_molecule": {"held_by": "bonding of its O to the face's W", "shortest_distances_Å": {"its O to the face's W": 2.26}, "height_of_its_Mo_above_the_undisturbed_layer's_highest_heavy_atom_Å": 0.6, "bader_charge_of_the_bound_molecule_e": -0.16, "binding_energy_eV": {"r²SCAN+rVV10": -0.83, "rev-vdW-DF2": -0.56, "optB88-vdW": -0.81, "spread": "0.27 eV (33%)"}, "vibrations": "estimated", "desorption": {"log10_prefactor_per_second_at_250_C": 17.4, "log10_rate_constant_per_second": {"r²SCAN+rVV10": [7.9, 9.8, 11.0], "rev-vdW-DF2": [11.2, 12.4, "at once"], "optB88-vdW": [8.1, 9.9, 11.1], "spread": [3.3, 2.6, null]}}}, "fastest_reaction_by_r²SCAN+rVV10_at_250_C": {"equation": "Mo(CO)₆ → Mo(CO)₅* + CO*", "doubts": ["Some of these results are doubtful; see the notes after them."], "sort": "scission of its Mo–CO bond", "reaction_energy_eV": {"r²SCAN+rVV10": -3.42, "rev-vdW-DF2": -2.7, "optB88-vdW": -2.59, "spread": "0.83 eV (24%)"}, "vibrations": "estimated", "notes_on_the_results": {"doubts": ["No barrier was found on the path to its product, so its rate is an upper limit.", "That nothing hinders its way from the gas is the learned potential's finding alone."]}}}, "Si₃N₄": "The cell holds one molecule, so this is the clean surface."}, "comparison": {"about": "These are calculated steps on ideal slabs, and no forecast of whether or where a film grows, even where the methods agree. A rule that we built on such steps called 22 of 50 published cases of selective deposition rightly (44%), where always saying “no selectivity” gets 25. What follows comes from the same states as the rates above. The precursor's uptake is how often an empty site gains it for at least a second. Where the bound molecule stays that long, every collision is assumed to count, less any that a calculated saddle before that state turns back. Otherwise it's the collisions times the chance of its likeliest reaction that leaves its central atom there. It has a range where a product can fall back or carry that atom off, or where the whole molecule, if it ignored its neighbours, would fill most sites but leaves within a second, as the further step that uses that state up takes a second or no time. Where r²SCAN+rVV10 has a by-product leave within that second, its calculated exit is the further step, and gives no range. By our own criterion the inhibitor stays where a lone molecule takes the layer's form within 100 s at 100 Pa, and then can't return to the gas within a second. A form that loses an H to a metal, or an acidic one to a bare metallic nitride's N or a metal's adsorbed O (whose hop to the metal is assumed), stays instead unless it's over 0.2 eV uphill in free energy, with that H adsorbed or gone as H₂ at 0.1 Pa, and always where we lack the H's energy. The layer is then taken to be complete, unless heat removes one of its molecules, or takes one over the top of a scission on a metal (other than a β hydrogen's), within a second, which may only thin it, and the precursor then has no rate. Nor has it where a form that wouldn't last crosses such a top, or loses one of two fragments other than H, sooner than it returns to the gas. Otherwise, where no form stays the surface is taken to be clean, though a few molecules may still break there, and where only another form does, whose layer wasn't calculated, the precursor has no rate. A layer is full by our own cut-off on what a further molecule gains, and a missing molecule's site is as it was before the inhibitor came. Further bonds, cross-links and reactions of a molecule's leftover ligands are left out, and only a few sorts of loss were searched. A form that has given off a by-product is assumed not to return, though on a hydroxylated oxide it might, by taking a neighbouring OH's proton.", "the_inhibitor's_fate": {"W(110)": {"note": "These leave out its decomposition, which has no calculated rate.", "r²SCAN+rVV10": ["stays unless it decomposes", "stays unless it decomposes", "stays unless it decomposes"], "rev-vdW-DF2": ["stays unless it decomposes", "stays unless it decomposes", "stays unless it decomposes"], "optB88-vdW": ["stays unless it decomposes", "stays unless it decomposes", "stays unless it decomposes"]}, "Si₃N₄": {"note": "These leave out its decomposition, which has no calculated rate.", "r²SCAN+rVV10": ["reacts too slowly to stay", "reacts too slowly to stay", "reacts too slowly to stay"], "rev-vdW-DF2": ["reacts too slowly to stay", "reacts too slowly to stay", "doesn't stay"], "optB88-vdW": ["reacts too slowly to stay", "reacts too slowly to stay", "doesn't stay"], "HSE06-D3(BJ)": ["reacts too slowly to stay", "reacts too slowly to stay", "stays"], "ωB97M-V": ["reacts too slowly to stay", "reacts too slowly to stay", "reacts too slowly to stay"]}}, "log10_of_the_precursor's_uptake_on_W(110)_over_that_on_Si₃N₄": {"without the inhibitor": {"r²SCAN+rVV10": [11.8, 10.3, 9.3], "rev-vdW-DF2": [13.2, 11.5, 10.3], "optB88-vdW": [10.4, 9.2, 8.4], "spread": [2.8, 2.3, 1.9]}}, "at_250_C": {"the inhibitor": "By r²SCAN+rVV10, on W(110) the inhibitor stays unless it decomposes, and on Si₃N₄ it reacts too slowly to stay. On W(110) no rate is given for the layer's loss by heat. On Si₃N₄ the inhibitor would react in about 10^2.4 s, so a longer dose or a slightly lower barrier would leave some of it.", "without the inhibitor": "By r²SCAN+rVV10, on W(110) the precursor binds by 5.5 eV and stays, and is assumed to be taken up at every collision, which is an upper limit, as any barrier on its way in is left out. On W(110) its bound state already has a bond far longer than in the gas, and so is partly reacted. On Si₃N₄ the precursor is taken up by reacting (Mo(CO)₆ → Mo(CO)₅* + CO), at about 10^-6 s⁻¹. Its calculated uptake is at least tenfold faster on W(110) by all 3 methods."}}, "run_times": {"about": "Measured hours of all the calculations that this pair draws on, most of which other records share. A card is a GPU.", "programs": ["dft", "dft", "PET-MAD-S 1.6.0", "simple-dftd3 1.7"], "r²SCAN+rVV10": {"core_hours": 1075.73, "card_hours": 0.47}, "rev-vdW-DF2": {"core_hours": 160.75}, "optB88-vdW": {"core_hours": 145.85}, "HSE06-D3(BJ)": {"core_hours": 0.95, "card_hours": 0.18}, "ωB97M-V": {"core_hours": 11.71, "card_hours": 0.31}, "searches, and other runs": {"core_hours": 454.34, "card_hours": 0.27}}}